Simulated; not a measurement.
{"formula": "Nb2SnC", "space_group": "P6_3/mmc", "property": "relaxed structure and ground state", "method": {"name": "r²SCAN", "program": "dft", "spin_orbit_shift_from": {"band gap": "r²SCAN+SOC", "formation energy": "r²SCAN+SOC"}, "in_general": "The crystal is relaxed with density functional theory in a plane-wave PAW code, using r²SCAN, a meta-GGA functional, with spin. DFT starts from a learned potential's guess (PET-MAD or PET-OMat) where that lies near the starting structure, and from the starting structure too where the guess goes far. A few collinear magnetic orders are tried wherever a moment survives, and the relaxation keeps the starting symmetry unless such an order lowers it. All this is at 0 K, for perfectly ordered crystals, without zero-point energy, spin–orbit coupling, a Hubbard U or long-range dispersion forces.", "caveats": ["Grey tin, the reference for Sn, really lies about 0.02 eV per atom below white tin, the metal (Mehl et al., arXiv:2010.07168), and r²SCAN makes that 0.13. So a metal's formation energy can be about 0.1 eV too high for each Sn atom, as our fit to measured intermetallics also finds, with a wide scatter. That changes its energy above competing phases only as far as elemental Sn is one of those competing phases."]}, "notes": ["Grey tin, the reference for Sn, really lies about 0.02 eV per atom below white tin, the metal (Mehl et al., arXiv:2010.07168), and r²SCAN makes that 0.13. So a metal's formation energy can be about 0.1 eV too high for each Sn atom, as our fit to measured intermetallics also finds, with a wide scatter. That changes its energy above competing phases only as far as elemental Sn is one of those competing phases."], "structure": {"cell": {"a": 3.265, "c": 13.789}, "sites": [["Nb", "4f", "1/3", "2/3", 0.5824], ["Sn", "2c", "1/3", "2/3", 0.25], ["C", "2a", 0, 0, 0]], "relaxed_in": "r²SCAN", "starting_structure": "a calculated one from the Materials Project", "before_relaxation": {"space_group": "P6_3/mmc", "cell": {"a": 3.283, "c": 13.769}, "sites": [["Nb", "4f", "1/3", "2/3", 0.5833], ["Sn", "2c", "1/3", "2/3", 0.25], ["C", "2a", 0, 0, 0]]}}, "values": {"volume_Å3_per_atom": 15.91, "density_g_per_cm3": 8.26, "formation_energy_eV_per_atom": -0.486, "cohesive_energy_eV_per_atom": 6.42, "band_gap_eV": 0.0, "formation_energy_with_spin_orbit_eV_per_atom": -0.487, "band_gap_with_spin_orbit_eV": 0.0, "magnetic_order": "none"}, "notes_on_the_results": {"notes": ["Relaxed Nb₂SnC: space group P6_3/mmc, 8 atoms in the primitive cell, 15.91 Å³ per atom, 8.26 g/cm³", "Neighbours: Nb has 3 C at 2.20 Å, 9 Nb (3 at 2.95 and 6 at 3.26 Å) and 3 Sn at 2.98 Å. Sn has 6 Nb at 2.98 Å and 6 Sn at 3.26 Å [anticuboctahedron]. C has 6 Nb at 2.20 Å [CNb₆ octahedron, angles 84 to 96°].", "Formation energy: −0.486 eV per atom, from bcc Nb (space group Im-3m), grey Sn (space group Fd-3m) and graphite (space group P6_3/mmc).", "Magnetism: no moments. No lower state came from starting with parallel spins.", "Band gap (r²SCAN): none, so it is a metal. The density of states at the Fermi level, averaged over about 0.1 eV, is 0.41 per eV per atom.", "In r²SCAN it is a metal with spin–orbit coupling and without it. The coupling hardly changes the density of states at the Fermi level.", "In r²SCAN the coupling lowers the formation energy by 0.001 eV per atom, to −0.487."]}, "run_times": {"this_calculation": ["r²SCAN single point, 5 runs (8 atoms): from 6 s (98 k-points, spin-polarised) to 21 s (900 k-points) on 4 vCPUs, summing to 52 s.", "r²SCAN relaxation, 2 runs (8 atoms, 4 steps): 15 s (432 k-points) and 22 s (900 k-points) on 4 vCPUs (Intel Xeon Platinum 8488C).", "r²SCAN single point with band energies (8 atoms, 432 k-points, bands at 150 k-points): 11 s on 4 vCPUs (AMD EPYC 9R45).", "r²SCAN single point with density of states (8 atoms, 243 k-points, 1,944-point k-mesh for the density of states): 21 s on 4 vCPUs (Intel Xeon Platinum 8259CL).", "r²SCAN+SOC single point with density of states (8 atoms, 243 k-points, 1,944-point k-mesh for the density of states): 28 s on 4 vCPUs (AMD EPYC 9R45).", "Together these used 9.9 vCPU-minutes."]}}